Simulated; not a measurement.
{"property": "core-level binding energies and their shifts (XPS)", "surface": "bare cubic TaN(100), distorted", "species": "CO (carbon monoxide), after a reaction on the surface. It has become CNO (with N from the slab, bonded to the surface's Ta). Within the slab 1 Ta–N bond opened.", "series": ["Core levels of the products of the adsorption of light diatomic gases on bare cubic TaN(100), distorted, changing the molecule", "Core levels of the products of the adsorption of CO on the bare (100) faces of cubic nitrides and carbides, changing the compound"], "slab": "The slab was cut from the bulk crystal, with 3 atomic layers. The lowest is held at the bulk's places. The best arrangements from annealing with the learned potential PET-MAD-S were at most 0.01 eV lower in DFT. Here its cell has 48 Ta, 48 N, C and O in all, on 1.54 nm², which makes 0.65 of the added species per nm². Real cubic TaN has vacancies. This perfect, thin slab distorts, which lifts one top N in four and lowers the energy by about 0.17 eV for each top Ta. That pattern is this cell's, not a measured one, and an adsorbate can change it. The clean face is metastable, as a rearranged form of a slab of 64 atoms lies about 0.9 eV lower in r²SCAN+rVV10.", "definition": "A binding energy is the energy that takes one electron out of that atom's core shell, with the other electrons relaxed and the nuclei held, as in the main line of an X-ray photoelectron spectrum (XPS). It counts from the Fermi level. For a shift from a gas, the clean face's work function is added. A shift is this line less the other, so that a positive one is a higher binding energy. Its initial-state part is the change in the depth of the shell's Kohn–Sham level without a hole, and its final-state part is the rest, which is negative where the hole is better screened. Satellites, multiplets and vibrations are left out.", "method": "Plane-wave PAW DFT in VASP 6.6.1, in r²SCAN, RPBE and PBEsol, all on that one structure, with a cutoff of 450 eV, real-space projectors, Gaussian smearing of 0.15 eV, a Γ-centred 3×3 mesh, and the Coulomb kernel cut off across the vacuum. The PAW files are Ta_pv, N_GW, C and O. Each energy is the difference of two self-consistent total energies, with and without the hole (ΔSCF). The hole is spherical and has no spin, and the rest of the core is frozen. The runs have no spin. The electron goes to the Fermi level. Our own classical correction, for a charge and its mirror image with the calculated dipole, takes out the repulsion of the hole's periodic images. Charges are Bader's, from critic2, and count the hole's own. They're only a rough guide to a shift, since a hole makes its atom's basin swell, and the border between two atoms of one element moves easily. So a species' gain of Bader electrons overstates what the hole draws from the slab, most of all where its atom is bonded to the surface. A bond here is a distance within about 0.4 Å of the sum of two covalent radii.", "scale": "The calculation gives only differences, so each functional is made to match one measured line of each element, which no shift depends on: O 1s at 539.9 eV in H2O gas (as given by Ozaki et al., 2016); C 1s at 290.84 eV in CH4 gas (as given by Wang and Chong, 2025); Ta 4f7/2 at 21.6 eV from the Fermi level in tantalum (as given by the X-Ray Data Booklet); N 1s at 405.52 eV in NH3 gas (as given by Jana and Herbert, 2023).", "known_errors": "Our lab check was on faces of metals, clean and with atoms or small molecules. r²SCAN missed 19 measured shifts of the substrate's own top atoms by 0.07 eV on average, or 20% of their mean size (RPBE by 0.06 eV and PBEsol by 0.06 eV), and by 0.1 at most, and had the right sign in 15 of the 15 of 0.2 eV or more. It missed 34 binding energies by 0.20 eV on average, or 0.05% (RPBE by 0.26 eV and PBEsol by 0.27 eV), and by 0.7 at most. In a change of those from one species or surface to another it missed by 0.29 eV, or 23% of the changes' mean size. That met our own marks. It had no case like this one, with such a species on this sort of substrate, so these values' errors may be larger. The scale of Ta is set in a metallic crystal, and carries over to other materials less well. On such scales r²SCAN's binding energies of gases were off from measurements by -0.1 to +0.1 eV for Sn, -1.2 to -0.3 eV for Ti, -1.1 to -0.3 eV for Cr, +0.3 to +0.4 eV for Fe and +0.2 to +0.9 eV for Co (at most 0.3%), and no other element was tested. A distance between such a line and another element's has that error too, and shifts between like compounds should be surer. On the molecules by which we chose the PAW files, r²SCAN's shifts differed on average from those of all-electron PySCF, whose whole core relaxes, by 0.03 eV for O (2%; 8 molecules; 0.05 eV in the final-state part alone), 0.05 eV for C (1%; 10 molecules; 0.03 eV in the final-state part alone), 0.19 eV for Ta (6%; 3 molecules; 0.07 eV in the final-state part alone) and 0.04 eV for N (1%; 8 molecules; 0.02 eV in the final-state part alone). In tests on Al, Cu or Ru, a line moved by 0.02 eV on average and 0.07 at most with the holes twice as far apart, at the same coverage (6 holes, in PBEsol); by 0.01 eV on average and 0.02 at most with a finer k-mesh (6 holes, in PBEsol); by 0.04 eV on average and 0.14 at most with a cutoff of 600 eV and exact projectors (6 holes, in r²SCAN). At the top of a tall species the holes' distance moved one by 0.11 eV. No thicker slab of a metal was tested. No shift of a surface species from a free molecule was checked against measurements, and such a one also has the error of the face's vacuum level. The lines are for this coverage, and include the field of the species in the other cells. In three PBEsol tests outside metals, a quarter of the coverage moved a line by 0.14 to 0.37 eV, or 14 to 27% of the species' change to the vacuum level. A line also depends on its structure: bonds 0.02 Å shorter moved one molecule's Hf 4f by 0.22 eV.", "doubts_on_the_structure": ["Its slab is in a rearranged form, 0.2 eV below that of the clean face whose lines are given here, and its energy counts from that lower one."], "substrate": {"about": "Its own lines are of a hole in a supercell of 128 atoms of the bulk crystal, at the slab's calculated lattice. The scales' crystals have lattices of their own, so even a pure metal's line can differ a little from the one that sets its scale.", "doubt": "Ta's levels in the clean slab's middle lie 0.8 eV higher than the bulk's, from the Fermi level in r²SCAN. So the slab is probably too thin, or too distorted, and its lines and shifts may be off by as much.", "binding_energy_eV": {"Ta 4f7/2": {"r²SCAN": 24.02, "RPBE": 23.92, "PBEsol": 23.89}, "N 1s": {"r²SCAN": 398.42, "RPBE": 398.45, "PBEsol": 398.64}}, "clean_face's_work_function_eV": {"r²SCAN": 3.28, "RPBE": 3.18, "PBEsol": 3.49}, "work_function_with_the_species_in_r²SCAN_eV": 3.52}, "lines": [{"line": "O 1s", "atom": "O1", "which_is": "O in CO, bonded to C, and to Ta of the surface", "atoms_like_it_with_itself": 1, "bond_lengths_ang": {"C": [1.21], "surface Ta": [2.33]}, "height_over_the_clean_face's_outermost_heavy_atom_ang": 1.6, "binding_energy_eV": {"r²SCAN": 533.71, "RPBE": 533.49, "PBEsol": 533.54}, "shifts": [{"from": "free CO's O bonded to C", "eV": {"r²SCAN": -5.66, "RPBE": -5.88, "PBEsol": -5.71}, "initial-state_part_in_r²SCAN_eV": -1.54, "final-state_part_in_r²SCAN_eV": -4.12}], "in_r²SCAN": {"bader_charge_without_and_with_the_hole_e": [-1.23, -0.73], "species'_gain_of_bader_electrons_with_the_hole": 0.72, "correction_for_the_hole's_images_already_included_eV": -0.01}}, {"line": "C 1s", "atom": "C2", "which_is": "C in CO, bonded to O, and to N of the surface", "atoms_like_it_with_itself": 1, "bond_lengths_ang": {"O": [1.21], "surface N": [1.19]}, "height_over_the_clean_face's_outermost_heavy_atom_ang": 1.7, "binding_energy_eV": {"r²SCAN": 287.71, "RPBE": 287.36, "PBEsol": 287.48}, "shifts": [{"from": "free CO's C bonded to O", "eV": {"r²SCAN": -5.35, "RPBE": -5.57, "PBEsol": -5.42}, "initial-state_part_in_r²SCAN_eV": 0.03, "final-state_part_in_r²SCAN_eV": -5.38}], "in_r²SCAN": {"bader_charge_without_and_with_the_hole_e": [1.85, 0.21], "species'_gain_of_bader_electrons_with_the_hole": 1.97, "correction_for_the_hole's_images_already_included_eV": 0.0}}, {"line": "Ta 4f7/2", "atom": "Ta3", "which_is": "surface Ta bonded to 5 N, and to O of the species", "atoms_like_it_with_itself": 1, "bond_lengths_ang": {"N": [2.2, 2.2, 2.24, 2.24, 2.36], "species O": [2.33]}, "height_over_the_clean_face's_outermost_heavy_atom_ang": -0.6, "binding_energy_eV": {"r²SCAN": 23.98, "RPBE": 23.83, "PBEsol": 23.8}, "shifts": [{"from": "the substrate's own line", "eV": {"r²SCAN": -0.04, "RPBE": -0.08, "PBEsol": -0.09}, "initial-state_part_in_r²SCAN_eV": -0.15, "final-state_part_in_r²SCAN_eV": 0.11}], "in_r²SCAN": {"bader_charge_without_and_with_the_hole_e": [1.83, 1.33], "correction_for_the_hole's_images_already_included_eV": 0.0}}, {"line": "N 1s", "atom": "N4", "which_is": "surface N bonded to Ta, and to C of the species", "atoms_like_it_with_itself": 1, "bond_lengths_ang": {"Ta": [2.21], "species C": [1.19]}, "height_over_the_clean_face's_outermost_heavy_atom_ang": 1.6, "binding_energy_eV": {"r²SCAN": 398.76, "RPBE": 398.6, "PBEsol": 398.68}, "shifts": [{"from": "the substrate's own line", "eV": {"r²SCAN": 0.34, "RPBE": 0.15, "PBEsol": 0.04}, "initial-state_part_in_r²SCAN_eV": -1.15, "final-state_part_in_r²SCAN_eV": 1.49}], "in_r²SCAN": {"bader_charge_without_and_with_the_hole_e": [-1.38, -1.19], "correction_for_the_hole's_images_already_included_eV": -0.01}}], "agreement_of_the_functionals": {"shifts_whose_sign_they_agree_on": 2, "shifts_whose_sign_they_disagree_on": 0, "other_shifts_within_0.1_eV_of_zero_in_one_or_more": 2, "their_mean_span": "0.19 eV, or 7% of the shifts' mean size"}, "clean_face's_top_atoms'_binding_energies_in_r²SCAN_eV": ["N bonded to 5 Ta, 0.0 Å deep: 397.65", "Ta bonded to 5 N, 0.7 Å deep: 23.85", "N bonded to 5 Ta, 0.6 Å deep: 397.33"], "structure": {"about": "In Å, with z along the outward normal. The atoms with lines are numbered, and the rest of the species and the slab's nearest atoms follow.", "cell_ang": [[12.409, 0.0, 0.0], [0.0, 12.409, 0.0], [0.0, 0.0, 17.0]], "atoms": ["O1 0.00 0.00 0.00", "C2 0.00 -1.21 0.02", "Ta3 0.17 0.54 -2.26", "N4 0.02 -2.40 -0.06", "N -0.06 0.67 -4.44", "N 1.64 2.03 -1.58", "Ta 0.12 -2.71 -2.25", "N 1.68 -1.11 -2.16", "N -1.54 1.99 -2.21", "N -1.52 -1.11 -2.25", "Ta 3.02 0.57 -2.31", "Ta 0.18 3.41 -2.33", "Ta 1.65 1.97 -4.32", "Ta 1.43 -1.02 -4.39", "Ta -1.29 -1.11 -4.41", "N 1.61 -4.21 -2.01", "Ta -1.72 2.00 -4.39", "N -1.56 -4.20 -2.21", "Ta -3.21 0.29 -2.31"]}, "run_times": ["the ground state of a slab in VASP, in PBEsol and then RPBE and then r²SCAN (98 atoms): 1,458 s on 16 vCPUs (Intel Xeon).", "a core hole of a slab in VASP, in PBEsol and then RPBE and then r²SCAN, 4 runs (98 atoms): 1,575 to 2,199 s each on 16 vCPUs (AMD EPYC)."]}